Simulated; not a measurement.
{"formula": "ZnSb", "space_group": "Pbca", "property": "the elastic constants, and the bulk, shear and Young's moduli", "method": {"name": "small strains, starting from the crystal as relaxed in RPBE", "program": "our DFT code", "run_in": "RPBE", "as_run": ["Our DFT code strained the relaxed crystal, in RPBE."], "in_general": "The cell is strained slightly along each independent direction, its atoms are relaxed, and the elastic constants are read from the stresses, in the ground state's own method and magnetic order. The moduli are Hill's means for a dense polycrystal at 0 K. They say how a perfect crystal gives at first, and nothing of when it yields or breaks. Our DFT code, VASP or ABINIT gives the forces and stresses, and our own scripts fit the constants to them. Outside our DFT code they also relax the atoms, and they correct VASP's stress for its cutoff."}, "notes": ["Our DFT code strained the relaxed crystal, in RPBE."], "structure": {"cell": {"a": 6.363, "b": 7.918, "c": 8.324}, "sites": [["Zn", "8c", 0.0411, 0.1078, 0.1279], ["Sb", "8c", 0.1409, 0.5819, 0.8915]], "relaxed_in": "RPBE", "starting_structure": "a measured one from the Crystallography Open Database"}, "values": {"bulk_modulus_in_GPa": 41, "shear_modulus_in_GPa": 26, "Young's_modulus_in_GPa": 65}, "notes_on_the_results": {"notes": ["Elastic constants in GPa (atoms relaxed under strains of about 1%, x along a and y in the plane of a and b): C₁₁ = 70.5, C₁₂ = 25.7, C₁₃ = 24.8, C₂₂ = 82.9, C₂₃ = 21.2, C₃₃ = 75.8, C₄₄ = 18.4, C₅₅ = 34.8, C₆₆ = 27.5.", "A polycrystal, by Hill's mean: bulk modulus 41.4 GPa, shear modulus 26.0 GPa, Young's modulus 64.6 GPa, Poisson's ratio 0.24."]}, "run_times": {"this_calculation": ["Our DFT code, RPBE relaxation in a fixed cell for the elastic constants, 6 runs (16 atoms, 792 k-points): from 2.5 min to 4.3 min (both of those: 6 steps) on 16 vCPUs (AMD EPYC), summing to 18 min."]}}